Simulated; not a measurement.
{"formula": "CrNpSe4", "space_group": "P2/m", "property": "magnetic ground state among collinear orders", "method": {"name": "r²SCAN+rVV10", "program": "dft", "known_error": "On compounds of Ce, Yb and the actinides in our tests, it told rightly whether a magnet has a net moment or is an antiferromagnet in 29 of 41, and gave moments to 30 of 43 that have no magnetic order."}, "notes": ["The moments are spins alone, and a site's is that within a sphere whose radius is about 0.4 of its atom's shortest bond.", "A label such as Se1 counts that element's sites, in the structure's order.", "The values with spin–orbit coupling rest on a further run, with no atom moved and the spins started along c. All the others leave it out. A small change in an actinide's spin doesn't show that the coupling matters little.", "A partly filled 5f shell has several states in r²SCAN, and a calculation can end in one that is up to 0.1 eV per atom above the lowest, with another gap and another ranking of the magnetic orders.", "The moments on neptunium are the spins alone, without the orbital moment, which opposes the spin and is usually as large or larger. The real moments on neptunium, and their order, may be quite different, or they may vanish.", "r²SCAN puts the filled 5f levels of neptunium too high and the empty ones too low, so the real gap may be much wider than r²SCAN's.", "The ground state's two gaps alone don't show whether spin–orbit coupling has inverted the bands.", "With spin–orbit coupling a gap in r²SCAN+rVV10 is usually too narrow, unless the bands are inverted, so it needn't be nearer the real one than the gap without."], "caution": "Some of these results are doubtful; see the notes after them.", "values": {"magnetic_order": "antiferromagnetic", "kind_of_order_is_decided_in_this_method": true, "net_moment_μB_per_formula_unit": 0.0, "site_moments_μB": {"Cr": [2.83, -2.83], "Np": [2.75, -2.75], "Se1": [0.15, -0.15], "Se2": [0.23, -0.23]}, "with_spin_orbit": {"sizes_of_spin_moments_μB": {"Cr": 2.84, "Np": 2.53, "Se": 0.17}}, "without_it_on_the_same_k_points": {"sizes_of_spin_moments_μB": {"Cr": 2.83, "Np": 2.75, "Se": 0.19}}, "list_of_orders": [{"order": "the ground state's order (spins opposed in none of the Cr–Np pairs at 3.71 Å and all of the Cr–Cr pairs at 6.15 Å)", "energy_meV_per_magnetic_atom": -2.0}, {"order": "spins opposed in none of the Cr–Np pairs at 3.71 Å and half of the Cr–Cr pairs at 6.15 Å", "energy_meV_per_magnetic_atom": -1.1}, {"order": "parallel spins", "energy_meV_per_magnetic_atom": 0}, {"order": "spins opposed in all of the Cr–Np pairs at 3.71 Å and all of the Cr–Cr pairs at 6.15 Å", "energy_meV_per_magnetic_atom": 134}, {"order": "Cr opposed to Np (spins opposed in all of the Cr–Np pairs at 3.71 Å and none of the Cr–Cr pairs at 6.15 Å)", "energy_meV_per_magnetic_atom": 143}]}, "structure": {"cell": {"a": 6.349, "b": 3.857, "c": 6.133, "beta": 89.91}, "sites": [["Cr", "1a", 0, 0, 0], ["Np", "1e", 0.5, 0.5, 0], ["Se", "2m", 0.3129, 0, 0.7411], ["Se", "2n", 0.1419, 0.5, 0.2382]], "relaxed_in": "r²SCAN+rVV10", "starting_structure": "a calculated one from the Alexandria database"}, "ground_state": {"method": "r²SCAN+rVV10", "program": "dft", "energy_above_hull_meV_per_atom": 136}, "notes_on_the_results": {"notes": ["By their coarse meshes of k-points, the list's energies can be several meV off.", "Spins are parallel out to 3.86 Å, and opposed in all of the Cr–Cr pairs at 6.13 Å and in all of the Np–Np pairs at 6.13 Å. The spins form alternating (001) layers, 6.1 Å apart.", "This is the lowest state found from 13 collinear starts. The list's distances and energies, per Cr or Np atom, are from rougher runs with fewer k-points, on the structure relaxed from parallel spins. With the two compared states relaxed and with the full k-points, this state lies 2.0 meV per Cr or Np atom below parallel spins. The list leaves out further states, from +62 up. In the list, the states at +134 and +143 are metals."]}}